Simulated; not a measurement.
{"formula": "BaTaSe3", "space_group": "P6_3/mmc", "property": "band gap", "method": {"name": "HSE06, without phonons or spin–orbit coupling, but for the values that name the coupling", "program": "dft", "known_error": "In our tests HSE06 closed several narrow gaps, of up to 0.3 eV, and an optical one of 0.75 eV. A zero can also be false where the real crystal has a lower symmetry."}, "notes": ["The calculation keeps the crystal's symmetry, so it could miss a gap that needs orbitals or charges to order, or atoms to pair."], "values": {"band_gap_eV": 0.0, "band_gap_with_spin_orbit_eV": 0.0}, "structure": {"cell": {"a": 7.177, "c": 5.85}, "sites": [["Ba", "2c", "1/3", "2/3", 0.25], ["Ta", "2a", 0, 0, 0], ["Se", "6h", 0.8265, 0.653, 0.25]], "relaxed_in": "r²SCAN+rVV10", "starting_structure": "a calculated one from the Materials Project"}, "ground_state": {"method": "r²SCAN+rVV10", "program": "dft", "energy_above_hull_meV_per_atom": 0, "band_gap_eV": 0.0, "band_gap_with_spin_orbit_eV": 0.0, "magnetic_order": "none"}, "notes_on_the_results": {"notes": ["The valence and conduction bands overlap, by at least 0.63 eV.", "When HSE06 is made self-consistent with spin–orbit coupling, any gap is still under 0.05 eV."]}, "run_times": {"this_property": ["HSE06 single point with band energies (10 atoms, 80 k-points, bands at 5 k-points): 98 s on 16 vCPUs (AMD EPYC).", "HSE06 single point (10 atoms, 80 k-points): 32 s on 16 vCPUs (AMD EPYC).", "HSE06+SOC single point with band energies (10 atoms, 80 k-points, bands at 2 k-points): 7.2 min on 32 vCPUs (AMD EPYC).", "Together these used 4.4 vCPU-hours."]}}